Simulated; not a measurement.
{"film": "RuAl", "face": "RuAl(100)", "precursor": "[RuCl2(CO)3]2", "co_reactants": ["Al(N(CH3)2)3", "H2"], "about": "A calculated cycle of thermal atomic layer deposition (ALD), in growth on one face of the film itself, so it says nothing of nucleation on another material. Its values are calculated, and use a measurement only where they say so. The precursor and the process may never have been tried, and volatility wasn't calculated. * marks an adsorbed species, (g) a gas and (s) a solid. Formulas show which atoms are joined, and no multiple bonds.", "caveat": "In rev-vdW-DF2's tests of this slab with Cl, CO and an adatom, a finer k-mesh than the energies' moved an energy of adsorption by up to 0.02 eV (0.9%), a wider cell (where the site was the same) by 0.02 eV (0.9%), and more held layers by 0.02 eV (1.2%), where the percentages are of those energies' mean size.", "series": ["Thermal ALD on RuAl(100) with Al(N(CH3)2)3 and then H2, in which the metal's precursor changes", "Thermal ALD on RuAl(100) from [RuCl2(CO)3]2, in which the co-reactant changes", "Thermal ALD from [RuCl2(CO)3]2 and Al(N(CH3)2)3 and then H2, in which the film or its face changes"], "conditions": "[RuCl2(CO)3]2 at 10 Pa for 2 s, then Al(N(CH3)2)3 at 100 Pa for 10 s, then H2 at 100 Pa for 10 s, each followed by 5 s in vacuum. Single RuCl2(CO)3 units are in equilibrium with larger molecules, which are taken to land as such units with no barrier. Single Al(N(CH3)2)3 units are in equilibrium with larger molecules, which are taken to land as such units with no barrier.", "method": {"slab": "The slab was cut from the crystal at rev-vdW-DF2's lattice (a = 2.993 Å), and is 8.8 Å thick, with its lowest 57% of atoms held and Al outermost. In rev-vdW-DF2 it had the lowest surface energy of 8 endings of 5 low-index faces that aren't polar, each in its smallest cell, at chemical potentials midway between those of the film's equilibria with its two neighbouring solids.", "dft": "Plane-wave PAW DFT in our DFT code. Each adsorbed fragment and each step was calculated alone on a slab about 11 to 14 Å wide. Learned potentials proposed poses and paths, and rev-vdW-DF2 gave the structures and the adsorbates' harmonic vibrations. r²SCAN+rVV10, optB88-vdW and RPBE are single points on those. optB88-vdW is close kin to rev-vdW-DF2, so their agreement shows little. RPBE has no dispersion, and can leave a molecule unbound on those structures, which acts as a false barrier to its landing, so its kinetics means little for bulky precursors.", "network": "The steps were listed by rule: the loss of each ligand, the scissions of small fragments, chosen transfers of H and of ligands, and the ways to volatile products. A step outside that list may be faster. A metal complex or silane that any of our cycles doses is taken only in the pose in which it lands, even where a step makes it on the face. Some have a form that is lower by 0.2 to about 2 eV, so such a step can be far too slow. A larger ligand breaks down only by the one or two routes that a rough search with the learned potential PET-MAD found easiest, and takes H in one order. That choice matters: for one Ru precursor, adding other cycles' carbon fragments cut the growth 7 to 600 times, and the precursor's own deposition thousands of times. The co-reactant by itself runs on all this cycle's steps, which depend on the precursor's ligands, so its own deposit, and whether growth counts as self-limited, can differ greatly between cycles on one face.", "rates": "Harmonic transition-state theory, on the adsorbates' own modes less a saddle's lowest, with those under 50 cm⁻¹ raised to that, and ideal gases with their full entropy. There's no tunnelling, and equivalent paths count once. Diffusion and a molecule's landing in its adsorbed state are assumed to have no barrier. An atom joins or leaves a solid, with no barrier, as a bare adatom. On a flat face a lone one usually lies well above the solid, so the last ligand may leave more easily at a real step or island. A metal atom can also do so with one of the face's O, as at a kink, and in a further run with one halogen. Either can give etching, which may or may not be real. Where DFT's layers of a compound film's own elements, or of Al or Zn, gather into islands, atoms also pass straight between those and the solids, which can speed etching as well as growth, though a step's values are a lone adatom's. Other atoms first have to leave theirs.", "simulation": "Our own mean-field rate equations, with 15 sites a nm² and nothing fitted to measurements, ran from the clean face for up to 100 cycles. Residues can go on building up for thousands, so even a growth that isn't marked as still changing may later fall, or stop. By-products never return, one with a metal, Si or B but no C or H leaves no faster than its vapour pressure in that functional allows (where it isn't also a reactant, and the calculated solids and 100 Pa of O2 can make it up; RPBE's is often many powers of ten above the others', and can give false etching), and the face keeps its structure. In a cycle, residues stay on top and block the face, and a solid that their chemical potentials favour is only noted. The precursor was also run by itself, on the steps that all its cycles on this face share, and once more with its metal's carbides, nitrides, oxides and phosphides free to grow and one atomic layer of the film within reach. Any carbon of its own can also become graphite, with no barrier, in a third such run, and in no other. In those three its own O, and its N except on a nitride, are crowded as its other fragments are. No other solid has a surface of its own, so the model can miss the growth of an oxide that ends a real window. The cycles ended sooner only where they repeated exactly, or were very slow to integrate. Any others are marked as still changing if their deposit varied by over 5% plus 0.005 atoms a nm² in the last 30, unless they swing. A swing's mean can depend on the time steps. The metal and each calculated compound of the film's two elements can grow, with no barrier to nucleation or to mixing, though a bare metal atom reaches a compound only through its pure solid, and one atomic layer of the earlier film can react in each cycle, or in the whole of a reactant's run by itself. Many windows rest on that depth. Bare foreign adatoms that are under 1e-20 a site name no solid, unless the face also holds islands of them, or bare carbon chains. A gas whose solids weren't calculated is assumed to have another halide's vapour pressure: RuCl3 takes RuI3's. In rev-vdW-DF2 at 300 °C, 37 pairs of one metal's like chlorides, bromides and iodides, of which at least one was under 100 Pa, differed by a mean 0.8 powers of ten (6% of the free energy of vaporisation), and Mo's and Rh's fluorides by up to 4.", "crowding": "A fragment's binding weakens as in DFT's layers of it, or of one with the same two or more atoms other than H, and steeply beyond the densest, which a small cell can make too sharp for a large ligand. Any other, and NH3, is raised by the layer's spreading pressure times its van der Waals footprint, and if it's volatile by at most its binding. Any attraction in DFT's layers is left out, unless single atoms gather into islands. A gas with a calculated vapour pressure counts as volatile above 1e-4 Pa, a sharp switch that can itself start or stop the growth. Only this cycle's own layers lend their curves, so another cycle on this face may crowd the same fragment differently. A molecule that may lie on top of the layer takes almost no room, so one that evaporates slowly can pile up past a layer. A metal complex's saddle is raised as its reactants are, and any other by the mean of its two sides. There are no hydrogen bonds between unlike species, so NH3 and H2O are hindered too much. In 5678 of our rev-vdW-DF2 calculations of a fragment or a saddle in a layer of another, made after this rule was chosen, the mean rise was 0.52 eV, and 0.80 eV by this rule, whose mean error was 0.50 eV (77% of the rises' mean size). 40% of those layers were of O, CO, Cl or F, and 75% on pure metals. A full layer can jam, since a step's products need their whole size in it, which can give a false lack of growth. Growth can be very sensitive to those sizes: making one residue 7% smaller cut one cycle's a hundredfold, and giving fragments that differ only in H their own sizes, in place of one, moved some onsets by over 200 K, in several functionals alike. The model also assumes that H crowds only H, that bare metal atoms crowd only each other, that a co-reactant's own O, N, halogen, Si, B, Al or Zn species crowd only each other (but for O beside a halide or oxide precursor), and that all the rest crowd each other. In DFT's layers those groups do crowd each other. The assumption stands in for a real layer's defects and for reactions on top of it, so the groups' amounts can add up to more than a real face holds. One further run has a single group. Where a layer was calculated in two cells, and its lone fragment binds more strongly in the wider one than in the narrower, that gain is left out, as is any smaller repulsion."}, "checks_against_measurements": ["This model missed our pass mark against published processes (70% of each outcome right, and temperatures within 50 K, better than guessing their median and 75% in order). So did an earlier version, whose cases guided its changes. It ran at its own doses, on flat faces, and is fitted to no case, but wasn't built blind to any. Growth counted, self-limited or not, at any temperature that the paper tried, unless one foreign solid stayed favoured. The figures are rev-vdW-DF2's. Its new cases are too few for a pass. Of 6 processes that grew the metal, it grew it in 3, but all of those are just old cases with one more dose. In 6 that grew an oxide or a nitride, it grew no metal, but nothing else either. For 7 precursors, its temperatures of decomposition were a mean 219 K from the published ones (42% of the absolute temperature; +162 K with its sign), or 120 K (23%; +40 K) if their carbon can become graphite, against 85 K for guessing their median. Many of the published ones are only upper bounds, and one is disputed. On the old cases, which are no test of the changes, it grew the metal in 19 of the 24 that did (RPBE in 4, and rev-vdW-DF2 in 2 if every adsorbate crowds every other), and wrongly in 3 of the 11 that didn't. It was off by 78 K (16%; +58 K) in 18 lowest reported temperatures of growth, against 47 K for guessing, and by 267 K (50%; +255 K) in 8 of decomposition, or 126 K (24%; +37 K) with graphite, against 86 K. Temperatures outside 50 to 650 °C count as those ends, and without graphite 9 of the 15 precursors didn't decompose below 650 °C. Most of the processes that grew the metal burn the ligands of Ru, Rh or Ir, and none confirms the model's growth from a chloride, or of a silicide or an aluminide.", "Against the tabulated enthalpies of 26 whole reactions of 12 precursors (halides, carbonyls and RuO₄), for each molecule of precursor, the mean absolute error was 1.57 eV (47% of the mean size) in rev-vdW-DF2, 1.59 (47%) in r²SCAN+rVV10, 1.94 (57%) in optB88-vdW and 1.76 (52%) in RPBE. Every one was too far uphill in every method, so the methods' spread doesn't show this error. VASP repeated three of them in all but RPBE, and was a further 0.05 to 0.36 eV uphill (2% to 13% of the error). In rev-vdW-DF2, 93 differences between them of over 0.3 eV (5.1 on average) were 15% off, and 95% had the right sign. So rev-vdW-DF2 missed our pass mark (0.5 eV and 15%). For 3 that burn two precursors' ligands, the mean absolute error was 5.53 eV (8.9% of the mean size) in rev-vdW-DF2, 4.46 (7.1%) in r²SCAN+rVV10, 5.67 (9.1%) in optB88-vdW and 4.88 (7.8%) in RPBE. So rev-vdW-DF2 missed our pass mark (the same).", "Against 15 barriers of small molecules on Ru, Rh, Ir and NiAl, derived from measurements (three are those of functionals that match molecular beams, one of them RPBE), the mean absolute error was 0.41 eV (46% of the mean size) in rev-vdW-DF2, 0.50 (55%) in r²SCAN+rVV10, 0.35 (39%) in optB88-vdW and 0.16 (18%) in RPBE. On average rev-vdW-DF2 put the 7 from the gas 0.56 eV (77%) too low, the 5 splittings on the surface 0.29 eV (31%) too low and the 3 recombinations 0.28 eV (22%) too high. In rev-vdW-DF2, 29 differences between them of over 0.2 eV (0.87 on average) were 58% off, and 86% had the right sign. So rev-vdW-DF2 missed our pass mark (0.2 eV and 25%, with differences under 50% off and 85% right in sign). RPBE met it. Trends between faces are barely tested. No measured case had a halogen, a precursor or a large ligand, or was on Mo or a silicide.", "Against 9 binding energies of H, O and small molecules on Ru, Rh and Ir, derived from measurements, the mean absolute error was 0.33 eV (29% of the mean size) in rev-vdW-DF2, 0.49 (43%) in r²SCAN+rVV10, 0.33 (29%) in optB88-vdW and 0.29 (25%) in RPBE. In rev-vdW-DF2, all of them were too strong. RPBE's error is mostly that of NH₃ and two alkanes, which it binds too weakly or not at all. In rev-vdW-DF2, 7 differences between them of over 0.2 eV (0.61 on average) were 25% off, and 100% had the right sign. So rev-vdW-DF2 missed our pass mark (0.2 eV and 25%, with differences under 50% off and 85% right in sign). Trends between faces are barely tested. No measured case had a halogen, a precursor or a large ligand, or was on Mo or a compound."], "this_network": {"fragments": 91, "steps": {"with a saddle": 147, "with no saddle on their lowest proposed path": 4, "with an estimated top": 4, "dropped, since a fragment of theirs falls apart by itself": 1, "left out for want of a value": 1}, "layers": 21, "left_out": ["RuCl* + H* → Ru* + HCl*"]}, "how_steps_are_given": "Each functional's list is the reaction energy and the barrier (electronic, in eV), and log10 of the rate constant per second at 200, 300 and 400 °C. All are for the bare face, and count from reactants that lie apart, so crowding changes them. A rate is the constant times each reactant's coverage, and a landing's is for one site at its dose's pressure. The bonds and the prefactor are rev-vdW-DF2's, and the prefactor goes with the electronic barrier at 300 °C. The lists of fastest steps rank only scissions, chosen transfers and desorption, and not additions or most other reverse steps, which may be faster.", "cycle": {"simulation": "rev-vdW-DF2's at 400 °C", "outcome": "the cycles deposit an excess of the co-reactant's metal, off the film's composition, with solid C favoured; the co-reactant by itself, from the clean face, goes on depositing its own metal", "its last cycle's balance for each Ru atom, to two figures, without traces but with side reactions, which an endless supply of gas can make huge": "180000 [Al(N(CH3)2)3]2(g) + 94000 Al(N(CH3)2)3(g) + 0.048 [RuCl2(CO)3]2(g) + 0.91 RuCl2(CO)3(g) → 0.11 Ru4Al13(s) + 0.55 RuAl6(s) + 3000 Al(s) + 450000 AlH(N(CH3)2)2(g) + 1600 AlH2(N(CH3)2)(g) + 0.058 AlCl3(g) + 1.8 AlCl(g) + 4400 HN(CH3)2(g) + 460000 CH3NCH2(g) + 10 C2H4(g) + 0.72 CH3NH2(g) + 93 CH2NH(g) + 30 C2H2(g) + 0.29 HCN(g) + 3 CO(g) + 220 H2(g) + 13 CH3(g) + 2 CH4(g) + 0.16 NH3(g)", "route": "One closed route along that cycle's net flows, for one unit of RuAl6. Others run beside it, so its net reaction needn't be the balance. On balance this route takes up no H2.", "net": {"reaction": "4 [Al(N(CH3)2)3]2(g) + RuCl2(CO)3(g) → RuAl6(s) + 2 AlCl(g) + 12 HN(CH3)2(g) + 12 CH3NCH2(g) + 3 CO(g)", "electronic energy, and free energy at 200, 300 and 400 °C with each gas at 1 bar, in eV": {"rev-vdW-DF2": [28.57, 7.73, 3.74, -0.22], "r²SCAN+rVV10": [31.51, 10.67, 6.68, 2.73], "optB88-vdW": [30.59, 9.75, 5.76, 1.81], "RPBE": [18.4, -2.44, -6.43, -10.38]}, "agreement": "The functionals disagree on the sign at 300 °C, where they differ by up to 13.11 eV, or 232% of its mean size.", "by_other_methods": {"about": "Enthalpy at 298 K, partly from measurement. The gases and the solid's free atoms are in each method, in Gaussians, with rev-vdW-DF2's vibrations. The atoms condense by their elements' measured enthalpies of sublimation (CRC Handbook, 2000), and a compound forms from its elements in rev-vdW-DF2. It has no spin–orbit coupling, whose lowering of a heavy atom would put deposition further downhill. No rate or simulation uses it. Against the tabulated enthalpies of 12 reductions of gaseous halides and oxides by H₂, the mean absolute error was 0.46 eV (20% of the mean size) in ωB97M-V, 0.55 (23%) in ωB97M(2) and 0.35 (15%) in CCSD(T). So ωB97M-V missed our pass mark (0.5 eV and 15%). On the 26 reactions by which the slabs' methods were checked, the mean absolute error was 0.72 eV (21% of the mean size) in ωB97M-V, 0.85 (25%) in ωB97M(2) and 0.32 (9.4%) in CCSD(T). On the 3 that burn ligands, the mean absolute error was 1.68 eV (2.7% of the mean size) in ωB97M-V, 1.68 (2.7%) in ωB97M(2) and 0.32 (2.1%) in CCSD(T) (on the 1 that gave a value). No scored case had Rh or Ir.", "enthalpy_at_25_°C_eV": {"ωB97M-V": 28.6, "ωB97M(2)": 28.85}}}, "doses": [{"dose": "[RuCl2(CO)3]2", "sum": "2 Al(s) + RuCl2(CO)3(g) → Ru(CO)2* + 2 AlCl(g) + CO(g)", "steps": [{"step": "RuCl2(CO)3(g) → RuCl2(CO)3*", "rev-vdW-DF2": [-4.45, 0.0, 1.3, 2.9, 3.6], "r²SCAN+rVV10": [-4.58, 0.0, 0.2, 2.0, 3.1], "optB88-vdW": [-4.62, 0.0, 0.9, 2.5, 3.5], "RPBE": [-3.24, 0.0, 3.7, 3.7, 3.6]}, {"step": "Al(s) → Al*", "times": "2", "reaction_energy_eV": {"rev-vdW-DF2": 0.77, "r²SCAN+rVV10": 1.05, "optB88-vdW": 0.68, "RPBE": 0.73}}, {"step": "RuCl2(CO)3* + Al* → RuCl(CO)3* + AlCl*", "rev-vdW-DF2": [-0.67, 0.0, 13.0, 13.1, 13.1], "r²SCAN+rVV10": [-0.63, 0.0, 13.0, 13.1, 13.0], "optB88-vdW": [-0.55, 0.0, 13.0, 13.1, 13.1], "RPBE": [-0.3, 0.26, 10.0, 10.4, 10.7], "bonds_at_the_saddle": "Ru–Cl 2.67 Å, Cl–Al 4.03 Å", "log10_prefactor": 13.1}, {"step": "RuCl(CO)3* → Ru(CO)3* + Cl*", "rev-vdW-DF2": [-1.3, 0.14, 12.3, 12.6, 12.9], "r²SCAN+rVV10": [-1.23, 0.15, 12.2, 12.5, 12.8], "optB88-vdW": [-1.36, 0.09, 12.9, 13.1, 13.1], "RPBE": [-1.81, 0.0, 13.0, 13.1, 13.1], "bonds_at_the_saddle": "Ru–Cl 2.89 Å", "log10_prefactor": 13.9}, {"step": "Ru(CO)3* → Ru(CO)2* + CO*", "rev-vdW-DF2": [0.96, 1.55, -3.7, -0.9, 1.1], "r²SCAN+rVV10": [1.76, -6.0, -2.8, -0.6], "optB88-vdW": [0.87, 1.52, -3.4, -0.7, 1.2], "RPBE": [0.83, 1.77, -6.1, -2.9, -0.6], "bonds_at_the_saddle": "Ru–C 3.48 Å", "log10_prefactor": 12.7}, {"step": "CO* → CO(g)", "rev-vdW-DF2": [0.86, 0.86, 6.8, 8.2, 9.2], "r²SCAN+rVV10": [0.86, 0.86, 6.7, 8.2, 9.1], "optB88-vdW": [0.88, 0.88, 6.6, 8.0, 9.0], "RPBE": [0.59, 0.59, 9.6, 10.5, 11.1], "log10_prefactor": 15.7}, {"step": "Al* + Cl* → AlCl*", "rev-vdW-DF2": [0.1, 0.32, 9.1, 9.7, 10.1], "r²SCAN+rVV10": [0.08, 0.41, 8.2, 9.0, 9.5], "optB88-vdW": [0.11, 0.29, 9.4, 10.0, 10.4], "RPBE": [0.24, 0.46, 7.6, 8.5, 9.1], "bonds_at_the_saddle": "Al–Cl 3.65 Å", "log10_prefactor": 12.5}, {"step": "AlCl* → AlCl(g)", "times": "2", "rev-vdW-DF2": [1.45, 1.45, 0.9, 3.4, 5.2], "r²SCAN+rVV10": [1.57, 1.57, -0.3, 2.4, 4.3], "optB88-vdW": [1.44, 1.44, 1.0, 3.5, 5.3], "RPBE": [1.08, 1.08, 4.9, 6.7, 8.0], "log10_prefactor": 16.2}]}, {"dose": "Al(N(CH3)2)3", "sum": "4 [Al(N(CH3)2)3]2(g) + Ru(CO)2* → RuAl6(s) + 2 Al(s) + 12 HN(CH3)2(g) + 12 CH3NCH2(g) + 2 CO(g)", "steps": [{"step": "[Al(N(CH3)2)3]2(g) → 2 Al(N(CH3)2)3*", "times": "4", "rev-vdW-DF2": [-4.02, 0.0, 4.7, 4.6, 4.3], "r²SCAN+rVV10": [-4.12, 0.0, 4.7, 4.6, 4.5], "optB88-vdW": [-4.07, 0.0, 4.7, 4.6, 4.5], "RPBE": [-1.45, 0.0, -0.3, -1.7, -2.7]}, {"step": "Al(N(CH3)2)3* → Al(N(CH3)2)2* + N(CH3)2*", "times": "8", "rev-vdW-DF2": [0.3, 0.8, 5.1, 6.5, 7.5], "r²SCAN+rVV10": [0.52, 0.93, 3.7, 5.4, 6.6], "optB88-vdW": [0.36, 0.78, 5.2, 6.6, 7.6], "RPBE": [0.12, 0.64, 6.7, 7.9, 8.7], "bonds_at_the_saddle": "Al–N 3.14 Å", "log10_prefactor": 13.5}, {"step": "Al(N(CH3)2)2* → Al(N(CH3)2)* + N(CH3)2*", "times": "8", "rev-vdW-DF2": [0.53, 0.94, 3.6, 5.3, 6.5], "r²SCAN+rVV10": [0.81, 1.16, 1.3, 3.4, 4.9], "optB88-vdW": [0.52, 0.92, 3.8, 5.5, 6.6], "RPBE": [0.42, 0.98, 3.2, 5.0, 6.2], "bonds_at_the_saddle": "Al–N 3.14 Å", "log10_prefactor": 13.6}, {"step": "Al(N(CH3)2)* → Al* + N(CH3)2*", "times": "8", "rev-vdW-DF2": [0.43, 0.9, 4.3, 5.9, 7.0], "r²SCAN+rVV10": [0.58, 1.13, 1.7, 3.8, 5.2], "optB88-vdW": [0.41, 0.83, 5.0, 6.5, 7.5], "RPBE": [0.29, 0.84, 4.9, 6.4, 7.4], "bonds_at_the_saddle": "Al–N 3.46 Å", "log10_prefactor": 13.7}, {"step": "Ru(CO)2* → Ru(CO)* + CO*", "rev-vdW-DF2": [1.45, 2.0, -8.7, -5.1, -2.5], "r²SCAN+rVV10": [1.65, 2.22, -11.1, -7.0, -4.2], "optB88-vdW": [1.36, 1.98, -8.6, -5.0, -2.4], "RPBE": [1.35, 2.21, -11.0, -7.0, -4.1], "bonds_at_the_saddle": "Ru–C 3.40 Å", "log10_prefactor": 12.5}, {"step": "N(CH3)2* → CH3NCH2* + H*", "times": "12", "rev-vdW-DF2": [0.45, 2.4, 4.3, 5.7], "r²SCAN+rVV10": [0.68, 1.28, 1.3, 3.5, 5.0], "optB88-vdW": [0.35, 1.17, 2.5, 4.5, 5.8], "RPBE": [0.45, 1.16, 2.6, 4.5, 5.9], "bonds_at_the_saddle": "C–H 1.85 Å", "log10_prefactor": 14.7}, {"step": "N(CH3)2* + H* → HN(CH3)2*", "times": "12", "rev-vdW-DF2": [0.11, 1.08, 2.7, 4.7, 6.1], "r²SCAN+rVV10": [-0.16, 0.91, 4.5, 6.2, 7.3], "optB88-vdW": [0.22, 1.23, 1.2, 3.4, 5.0], "RPBE": [0.08, 1.16, 1.9, 4.0, 5.5], "bonds_at_the_saddle": "N–H 1.48 Å", "log10_prefactor": 14.2}, {"step": "HN(CH3)2* → HN(CH3)2(g)", "times": "12", "rev-vdW-DF2": [1.14, 1.14, 5.8, 7.7, 9.0], "r²SCAN+rVV10": [1.22, 1.22, 5.0, 7.0, 8.4], "optB88-vdW": [5.4, 7.4, 8.7], "RPBE": [0.47, 0.47, 12.9, 13.1, 13.1], "log10_prefactor": 17.7}, {"step": "CH3NCH2* → CH3NCH2(g)", "times": "12", "rev-vdW-DF2": [1.63, 1.63, 1.0, 3.9, 5.9], "r²SCAN+rVV10": [1.56, 1.56, 1.7, 4.5, 6.4], "optB88-vdW": [1.72, 1.72, 0.0, 3.1, 5.2], "RPBE": [0.91, 0.91, 8.7, 10.2, 11.3], "log10_prefactor": 18.2}, {"step": "Ru(CO)* → Ru* + CO*", "rev-vdW-DF2": [1.42, 1.91, -8.1, -4.6, -2.2], "r²SCAN+rVV10": [1.49, 1.99, -9.0, -5.4, -2.8], "optB88-vdW": [1.35, 1.91, -8.1, -4.6, -2.2], "RPBE": [1.37, 2.17, -10.9, -7.0, -4.2], "bonds_at_the_saddle": "Ru–C 3.42 Å", "log10_prefactor": 12.2}, {"step": "CO* → CO(g)", "times": "2", "values": "as above"}, {"step": "Ru* → Ru(s)", "reaction_energy_eV": {"rev-vdW-DF2": -1.54, "r²SCAN+rVV10": -1.83, "optB88-vdW": -1.37, "RPBE": -1.11}}, {"step": "4/13 Ru(s) + Al* → 1/13 Ru4Al13(s)", "times": "13/4", "reaction_energy_eV": {"rev-vdW-DF2": -1.43, "r²SCAN+rVV10": -1.78, "optB88-vdW": -1.38, "RPBE": -1.39}}, {"step": "1/11 Ru4Al13(s) + Al* → 4/11 RuAl6(s)", "times": "11/4", "reaction_energy_eV": {"rev-vdW-DF2": -0.8, "r²SCAN+rVV10": -1.06, "optB88-vdW": -0.71, "RPBE": -0.76}}, {"step": "Al* → Al(s)", "times": "2", "reaction_energy_eV": {"rev-vdW-DF2": -0.77, "r²SCAN+rVV10": -1.05, "optB88-vdW": -0.68, "RPBE": -0.73}}]}]}, "competing_reactions": {"fastest_steps_of_each_reactant_and_ligand": {"RuCl2(CO)3*": [{"step": "RuCl2(CO)3* + Al* → RuCl(CO)3* + AlCl*", "values": "as above"}, {"step": "RuCl2(CO)3* → RuCl(CO)3* + Cl*, with no saddle by assumption", "note": "Many starts of RuCl2(CO)3* fell apart as they relaxed on the learned potential PET-MAD, so the simulation lets it split and rejoin with no saddle, beside any path that has one. DFT didn't test that.", "reaction_energy_eV": {"rev-vdW-DF2": -0.76, "r²SCAN+rVV10": -0.7, "optB88-vdW": -0.67, "RPBE": -0.54}}, {"step": "RuCl2(CO)3* + Al(N(CH3)2)2* → Al(N(CH3)2)2Cl* + RuCl(CO)3*", "rev-vdW-DF2": [-1.32, 0.15, 10.9, 11.2, 11.3], "r²SCAN+rVV10": [-1.47, 0.13, 11.1, 11.4, 11.5], "optB88-vdW": [-1.24, 0.13, 11.1, 11.3, 11.5], "RPBE": [-0.85, 0.46, 7.6, 8.4, 9.0], "bonds_at_the_saddle": "Ru–Cl 2.63 Å, Al–Cl 3.50 Å", "log10_prefactor": 12.5}, {"step": "RuCl2(CO)3* → RuCl2(CO)3(g)", "rev-vdW-DF2": [4.45, 4.45, -28.8, -20.7, -15.0], "r²SCAN+rVV10": [4.58, 4.58, -30.1, -21.7, -15.9], "optB88-vdW": [4.62, 4.62, -30.5, -22.1, -16.2], "RPBE": [3.24, 3.24, -15.8, -10.0, -5.9], "log10_prefactor": 18.5}], "Al(N(CH3)2)3*": [{"step": "Al(N(CH3)2)3* → Al(N(CH3)2)2* + N(CH3)2*", "values": "as above"}, {"step": "Al(N(CH3)2)3* + RuCl2(CO)3* → Al(N(CH3)2)3Cl* + RuCl(CO)3*", "note": "In DFT further bonds parted beyond its top.", "rev-vdW-DF2": [-0.9, 1.06, 0.4, 2.3, 3.7], "r²SCAN+rVV10": [-0.93, -0.9, 1.3, 2.8], "optB88-vdW": [-0.79, 0.99, 1.1, 3.0, 4.2], "RPBE": [-0.32, 1.53, -4.6, -1.8, 0.2], "bonds_at_the_saddle": "Ru–Cl 3.13 Å, Al–Cl 3.80 Å", "log10_prefactor": 11.6}, {"step": "Al(N(CH3)2)3* → Al(N(CH3)2)3(g)", "rev-vdW-DF2": [2.96, 2.96, -10.9, -5.5, -1.8], "r²SCAN+rVV10": [3.12, 3.12, -12.6, -6.9, -3.0], "optB88-vdW": [3.05, 3.05, -11.9, -6.4, -2.5], "RPBE": [1.15, 1.15, 8.4, 10.4, 11.7], "log10_prefactor": 20.5}], "H2*": [{"step": "H2* → H2(g)", "rev-vdW-DF2": [0.05, 0.05, 11.7, 11.7, 11.6], "r²SCAN+rVV10": [0.04, 0.04, 11.8, 11.7, 11.6], "optB88-vdW": [0.06, 0.06, 11.6, 11.6, 11.5], "RPBE": [-0.01, 0.0, 12.3, 12.1, 12.0], "log10_prefactor": 12.1}, {"step": "H2* → 2 H*", "rev-vdW-DF2": [-0.34, 0.86, 1.5, 2.9, 3.9], "r²SCAN+rVV10": [-0.15, 0.84, 1.6, 3.0, 4.0], "optB88-vdW": [-0.44, 0.91, 0.9, 2.4, 3.4], "RPBE": [-0.33, 0.98, 0.2, 1.8, 3.0], "bonds_at_the_saddle": "H–H 1.11 Å", "log10_prefactor": 10.4}, {"step": "H2* + Cl* → HCl* + H*", "note": "Its top isn't a converged saddle, but is held where a learned potential's was.", "rev-vdW-DF2": [1.49, 1.49, -4.9, -2.1, -0.2], "r²SCAN+rVV10": [1.58, 1.58, -5.8, -2.9, -0.8], "optB88-vdW": [1.54, 1.54, -5.4, -2.5, -0.5], "RPBE": [1.49, 1.49, -4.9, -2.1, -0.2], "log10_prefactor": 11.0}], "CO*": [{"step": "CO* → CO(g)", "values": "as above"}, {"step": "CO* → C* + O*", "rev-vdW-DF2": [-0.47, 0.68, 4.5, 5.7, 6.5], "r²SCAN+rVV10": [-0.29, 0.87, 2.5, 4.0, 5.1], "optB88-vdW": [-0.59, 0.61, 5.3, 6.3, 7.0], "RPBE": [-0.27, 1.0, 1.1, 2.9, 4.1], "bonds_at_the_saddle": "C–O 2.13 Å", "log10_prefactor": 11.7}], "N(CH3)2*": [{"step": "N(CH3)2* → CH3NCH2* + H*", "values": "as above"}]}, "the_precursor_alone": {"about": "One dose and purge of the precursor on the clean face at 400 °C, in rev-vdW-DF2's simulation.", "gases_given_off_less_taken_up_per_nm2": {"CO(g)": 9.2, "RuCl2(CO)3(g)": -2.6, "[RuCl2(CO)3]2(g)": -0.23, "AlCl3(g)": 0.017}, "left_on_each_nm2": {"Cl*": 5.8, "AlCl3*": 0.093}, "one_of_its_routes": "RuCl2(CO)3(g) → Ru(s) + 3 CO(g) + 2 Cl*", "steps": [{"step": "RuCl2(CO)3(g) → RuCl2(CO)3*", "values": "as above"}, {"step": "RuCl2(CO)3* → RuCl(CO)3* + Cl*, with no saddle by assumption", "values": "as above"}, {"step": "RuCl(CO)3* → RuCl(CO)2* + CO*", "rev-vdW-DF2": [0.01, 0.54, 7.2, 8.2, 8.9], "r²SCAN+rVV10": [0.2, 0.59, 6.7, 7.8, 8.5], "optB88-vdW": [-0.11, 0.53, 7.2, 8.2, 8.9], "RPBE": [-0.45, 0.42, 8.4, 9.2, 9.8], "bonds_at_the_saddle": "Ru–C 3.02 Å", "log10_prefactor": 12.9}, {"step": "RuCl(CO)2* + Cl* → RuCl2(CO)2*", "rev-vdW-DF2": [0.58, 0.9, 2.3, 4.0, 5.1], "r²SCAN+rVV10": [0.41, 0.78, 3.5, 5.0, 6.0], "optB88-vdW": [0.66, 0.92, 2.0, 3.8, 5.0], "RPBE": [1.09, 1.09, -0.5, 1.5, 3.0], "bonds_at_the_saddle": "Ru–Cl 3.54 Å", "log10_prefactor": 11.9}, {"step": "RuCl2(CO)2* → RuCl2(CO)* + CO*", "rev-vdW-DF2": [0.82, 1.37, -0.4, 2.2, 4.0], "r²SCAN+rVV10": [0.96, 1.55, -2.2, 0.6, 2.7], "optB88-vdW": [0.69, 1.25, 1.0, 3.3, 4.9], "RPBE": [0.53, 1.17, 1.8, 4.0, 5.5], "bonds_at_the_saddle": "Ru–C 3.13 Å", "log10_prefactor": 14.2}, {"step": "RuCl2(CO)* → RuCl(CO)* + Cl*", "rev-vdW-DF2": [-0.17, 0.14, 11.2, 11.5, 11.7], "r²SCAN+rVV10": [-0.06, 0.21, 10.5, 10.9, 11.2], "optB88-vdW": [-0.17, 0.13, 11.4, 11.6, 11.8], "RPBE": [-0.5, 0.08, 11.9, 12.1, 12.2], "bonds_at_the_saddle": "Ru–Cl 3.51 Å", "log10_prefactor": 12.8}, {"step": "RuCl(CO)* → RuCl* + CO*", "rev-vdW-DF2": [1.24, 1.6, -4.2, -1.3, 0.8], "r²SCAN+rVV10": [1.44, 1.68, -5.1, -2.0, 0.2], "optB88-vdW": [1.16, 1.64, -4.7, -1.6, 0.5], "RPBE": [1.01, 1.66, -4.9, -1.8, 0.3], "bonds_at_the_saddle": "Ru–C 2.83 Å", "log10_prefactor": 12.8}, {"step": "RuCl* → Ru* + Cl*", "rev-vdW-DF2": [0.06, 0.56, 6.5, 7.5, 8.3], "r²SCAN+rVV10": [0.13, 0.62, 5.9, 7.0, 7.8], "optB88-vdW": [0.0, 0.53, 6.9, 7.8, 8.5], "RPBE": [0.06, 0.64, 5.6, 6.8, 7.6], "bonds_at_the_saddle": "Ru–Cl 3.09 Å", "log10_prefactor": 12.5}, {"step": "CO* → CO(g)", "times": "3", "values": "as above"}, {"step": "Ru* → Ru(s)", "values": "as above"}]}, "by_thermodynamics": {"about": "Each reactant's most favourable overall reaction by itself or with the film, whatever its rate, among the calculated solids and this network's gases, by rev-vdW-DF2's free energy at 300 °C.", "[RuCl2(CO)3]2": {"reaction": "16/3 RuAl(s) + [RuCl2(CO)3]2(g) → 2 Al2O3(s) + 4/3 AlCl3(s) + 22/3 Ru(s) + 6 C(s)", "electronic energy, and free energy at 200, 300 and 400 °C with each gas at 1 bar, in eV": {"rev-vdW-DF2": [-20.79, -18.27, -17.77, -17.25], "r²SCAN+rVV10": [-21.89, -19.38, -18.87, -18.35], "optB88-vdW": [-21.85, -19.33, -18.83, -18.31], "RPBE": [-14.06, -11.54, -11.04, -10.51]}, "agreement": "The functionals agree on the sign at 300 °C, where they differ by up to 7.83 eV, or 47% of its mean size."}, "Al(N(CH3)2)3": {"reaction": "4 RuAl(s) + [Al(N(CH3)2)3]2(g) → 6 AlN(s) + 4 Ru(s) + 3 C(s) + 9 CH4(g)", "electronic energy, and free energy at 200, 300 and 400 °C with each gas at 1 bar, in eV": {"rev-vdW-DF2": [-13.65, -18.98, -19.92, -20.84], "r²SCAN+rVV10": [-14.42, -19.75, -20.69, -21.61], "optB88-vdW": [-14.43, -19.76, -20.7, -21.62], "RPBE": [-12.83, -18.16, -19.1, -20.02]}, "agreement": "The functionals agree on the sign at 300 °C, where they differ by up to 1.60 eV, or 8% of its mean size."}, "H2": "none"}, "decomposition_in_the_gas": {"method": "Single points in Gaussian bases in our DFT code, on PBE0-D3(BJ) structures, for the single steps that a search with the learned potential OrbMol-v2 found likeliest. Saddles have transition-state theory's rates, and bonds that break without one a ceiling, from rejoining at every collision. The rates are for 10 Pa of the vapour in 100 Pa of N2, and are forward ones alone, so less is lost where the products rejoin. Surfaces, chains and routes of several steps aren't counted, and can be far faster. Against 5 measured rates of silanes' and aluminium alkyls' eliminations at high pressure, the rates were off by a mean factor of 18.1 in ωB97M-V, 19.8 in PBE0-D3(BJ) and 86.0 in r²SCAN-D4. As free-energy barriers, in ωB97M-V, 8 differences between them of over 0.2 eV (0.68 on average) were 29% off, and 100% had the right sign. So ωB97M-V missed our pass mark (tenfold, with differences under 50% off and 85% right in sign). No transition metal's rate was checked, nor the slowing at low pressure. These rates aren't in the simulation.", "[RuCl2(CO)3]2": {"fastest_at_400_°C": "Ru2Cl4(CO)6 → Ru2Cl4(CO)5 + CO", "doubts": ["Some of these results are doubtful; see the notes after them."], "log10 of a ceiling on the calculated channels' forward rate per second at 200, 300 and 400 °C": {"ωB97M-V": [6.9, 6.8, 6.8], "PBE0-D3(BJ)": [6.9, 6.8, 6.4], "r²SCAN-D4": [6.8, 6.8, 6.2], "ωB97M(2)": [6.9, 6.8, 6.8], "CCSD(T)": [6.9, 6.8, 6.8]}, "note": "The rate also counts the bridged molecule's own channels, which fade as it splits, so it can fall with temperature.", "notes_on_the_results": {"doubts": ["The splitting of Ru2Cl4(CO)6 isn't counted as decomposition. In ωB97M-V, under 0.1% of the formula units in 10 Pa are single RuCl2(CO)3 at 100 °C, and 6.03% at 400 °C. The total lacks their reactions with each other, and the oligomers' own channels, but for a neutral ligand's loss."]}}, "Al(N(CH3)2)3": {"fastest_at_400_°C": "Al(N(CH3)2)3 → AlH(N(CH3)2)2 + CH3NCH2", "doubts": ["These are the rates of the route through single Al(N(CH3)2)3 alone, and neither the vapour's rate nor a ceiling on it: at 300 °C it's mostly oligomers, which may decompose far faster by themselves.", "Some of these results are doubtful; see the notes after them."], "log10 of the calculated channels' forward rate per second at 200, 300 and 400 °C": {"ωB97M-V": [-10.5, -5.0, -1.2], "PBE0-D3(BJ)": [-9.6, -4.3, -0.5], "r²SCAN-D4": [-8.3, -3.2, 0.4], "ωB97M(2)": [-10.5, -5.0, -1.2], "CCSD(T)": [-10.8, -5.3, -1.4]}, "notes_on_the_results": {"doubts": ["The splitting of Al2(N(CH3)2)6 isn't counted as decomposition. In ωB97M-V, under 0.1% of the formula units in 10 Pa are single Al(N(CH3)2)3 at 100 °C, and 16.8% at 400 °C. The total lacks their reactions with each other, and the oligomers' own channels."]}}, "H2": {"fastest_at_400_°C": "H2 → 2 H", "log10 of a ceiling on the calculated channels' forward rate per second at 200, 300 and 400 °C": {"ωB97M-V": [-39.8, -31.6, -25.8], "PBE0-D3(BJ)": [-38.0, -30.1, -24.5], "r²SCAN-D4": [-39.4, -31.3, -25.6], "ωB97M(2)": [-39.8, -31.6, -25.8], "CCSD(T)": [-40.2, -31.9, -26.1]}}}}, "simulated_growth": {"about": "Simulated every 25 °C. Growth is the metal's atoms a nm² in the last cycle, and counts from 0.15. It's unlimited, as in chemical vapour deposition, if it's over 30 or if a dose of the precursor by itself still deposits over a quarter as much after 200 to 1,900 s of it, on the shared steps, which lack any traps or routes that this cycle's add. That deposit may then still be changing, by tenfold or more. What one reactant deposits otherwise is named at about that share, and etching is a net loss of the metal. Such rates assume an endless supply of gas. Self-limited growth needn't be saturated, since the cycle may clear the residues that stop a reactant by itself. A window is where growth is self-limited, the metal's share of the deposit is within 9 at.% of the film's, the precursor doesn't go on depositing with its residues, and no foreign solid is named. One is named only if it's favoured at the end of every dose (in unlimited growth, of the precursor's), among the elements and the incomplete set of compounds, nearly all binary, that were calculated. The face also has to hold over one atom a nm² of each of its foreign elements, even if only in whole ligands, so a solid may be favoured within a window too. Of several, the one that gains most for each of its atoms is named, though another may be more stable. Where the cycles swing, and no solid passes that test in all of them, one that passes it in over half of them is named. All four functionals put every checked deposition from a halide, a carbonyl or RuO4 too far uphill, by about half of its enthalpy's mean size, so a lack of growth, or etching, may be false even where they agree.", "doubt": "Any metal from the precursor by itself grows at this compound face's rates, though it would soon cover the face, so such growth may be false. The precursor's carbon has no sink in the model's main runs, so any that stays shuts the face, and limits the growth by assumption. A lack of deposition by the precursor alone, or a window's upper end, is therefore no sign that it's stable. In the other limit, if its carbon can also become graphite with no barrier, which may be too easy, the precursor alone first goes on depositing at 475 °C in rev-vdW-DF2. Only bare C atoms and chains become graphite, so any other fragments can jam the face, and delay that by over 100 K.", "rev-vdW-DF2": {"outcomes": {"50 to 200 °C": "no growth of RuAl, with solid C favoured", "225 to 250 °C": "no growth of RuAl, with solid C favoured; the co-reactant by itself, from the clean face, goes on depositing its own metal", "275 to 350 °C": "no growth of RuAl, with solid Al2O3 favoured; the co-reactant by itself, from the clean face, goes on depositing its own metal", "375 °C": "the cycles deposit an excess of the co-reactant's metal, with solid Al2O3 favoured; the co-reactant by itself, from the clean face, goes on depositing its own metal", "400 to 450 °C": "the cycles deposit an excess of the co-reactant's metal, off the film's composition, with solid C favoured; the co-reactant by itself, from the clean face, goes on depositing its own metal", "475 to 500 °C": "the cycles deposit an excess of the co-reactant's metal, off the film's composition; the co-reactant by itself, from the clean face, goes on depositing its own metal", "525 to 650 °C": "the cycles deposit an excess of the co-reactant's metal, off the film's composition; a dose converts or removes nearly all of the main solid within reach, so the amounts may depend on that assumed depth; the co-reactant by itself, from the clean face, goes on depositing its own metal"}, "°C": [100, 150, 200, 250, 300, 350, 400], "Ru in a cycle": [0, 0, 0, 0, 0, 0.019, 0.29], "Al in a cycle": [0, 0, 0, 0, 0, -0.017, 880], "Ru from the precursor alone, with no sink for its carbon": [0, 0, 0, 0, 0.0053, 0.0094, 0.032], "Ru from the precursor alone, if its residues can form solids, and its carbon graphite, with no barrier": [0, 0, 0, 0, 0.0053, 0.0094, 0.032], "atoms from Al(N(CH3)2)3 alone, in one dose after a long exposure of the clean face": [0, 0.089, 0.098, 2.6, 71, 950, 9800], "C left in broken ligands by its first dose": [0, 0, 0, 0, 0, 0, 0], "at_350_°C_where_the_cycles_give_no_growth": {"left_on_each_nm2": {"Al*": 8.1, "Ru(CO)2*": 2.9, "Ru(CO)*": 1.1, "Al(N(CH3)2)3*": 0.69}, "most_limiting_step": "Ru(CO)2* → Ru(CO)* + CO*, in the dose and purge of Al(N(CH3)2)3. Its barrier on the bare face is 2.00 eV. Made ten times faster both ways, it raises the growth a few cycles later from 0.019 to 0.038, the most of 28 tried that pile up no residue. Over the last 20 of 200 more cycles the mean growth is 0.066 with that haste, and 0.02 without."}}, "r²SCAN+rVV10": {"outcomes": {"50 to 300 °C": "no growth of RuAl, with solid C favoured", "325 °C": "no growth of RuAl, with solid Al2O3 favoured; the co-reactant by itself, from the clean face, goes on depositing its own metal", "350 °C": "no growth of RuAl, with solid AlN favoured; the co-reactant by itself, from the clean face, goes on depositing its own metal", "375 to 425 °C": "no growth of RuAl, with solid Al2O3 favoured; the co-reactant by itself, from the clean face, goes on depositing its own metal", "450 °C": "the cycles deposit an excess of the co-reactant's metal, with solid Al2O3 favoured; the co-reactant by itself, from the clean face, goes on depositing its own metal", "475 °C": "the cycles deposit an excess of the co-reactant's metal, off the film's composition, with solid AlN favoured; the co-reactant by itself, from the clean face, goes on depositing its own metal", "500 to 550 °C": "the cycles deposit an excess of the co-reactant's metal, off the film's composition, with solid Al2O3 favoured; the co-reactant by itself, from the clean face, goes on depositing its own metal", "575 °C": "the cycles deposit an excess of the co-reactant's metal, off the film's composition; the co-reactant by itself, from the clean face, goes on depositing its own metal", "600 to 650 °C": "the cycles deposit an excess of the co-reactant's metal, off the film's composition; a dose converts or removes nearly all of the main solid within reach, so the amounts may depend on that assumed depth; the co-reactant by itself, from the clean face, goes on depositing its own metal"}, "°C": [100, 150, 200, 250, 300, 350, 400], "Ru in a cycle": [0, 0, 0, 0, 0, 0, 0.0089], "Al in a cycle": [0, 0, 0, 0, 0, 0, 0], "Ru from the precursor alone, with no sink for its carbon": [0, 0, 0, 0, 0, 0.0052, 0.021], "Ru from the precursor alone, if its residues can form solids, and its carbon graphite, with no barrier": [0, 0, 0, 0, 0, 0.0052, 0.021], "atoms from Al(N(CH3)2)3 alone, in one dose after a long exposure of the clean face": [0, 0, 0.0072, 0.071, 0.15, 54, 620], "still_changing_in_the_last_cycle": "375 and 425 °C", "C left in broken ligands by its first dose": [0, 0, 0, 0, 0, 0, 0], "at_400_°C_where_the_cycles_give_no_growth": {"left_on_each_nm2": {"Al*": 6.5, "Ru(CO)2*": 3.6, "Al(N(CH3)2)3*": 0.52, "Ru(CO)*": 0.16}, "most_limiting_step": "Ru(CO)2* → Ru(CO)* + CO*, in the dose and purge of Al(N(CH3)2)3. Its barrier on the bare face is 2.22 eV. Made ten times faster both ways, it raises the growth a few cycles later from 0.0089 to 0.035, the most of 22 tried that pile up no residue. Over the last 20 of 200 more cycles the mean growth is 0.069 with that haste, and 0.009 without."}}, "optB88-vdW": {"outcomes": {"50 to 200 °C": "no growth of RuAl, with solid C favoured", "225 °C": "no growth of RuAl, with solid C favoured; the co-reactant by itself, from the clean face, goes on depositing its own metal", "250 to 325 °C": "no growth of RuAl, with solid Al2O3 favoured; the co-reactant by itself, from the clean face, goes on depositing its own metal", "350 °C": "no growth of RuAl, with solid AlN favoured; the co-reactant by itself, from the clean face, goes on depositing its own metal", "375 °C": "no growth of RuAl, with solid C favoured; the co-reactant by itself, from the clean face, goes on depositing its own metal", "400 to 450 °C": "the cycles deposit an excess of the co-reactant's metal, off the film's composition, with solid C favoured; the co-reactant by itself, from the clean face, goes on depositing its own metal", "475 to 500 °C": "the cycles deposit an excess of the co-reactant's metal, off the film's composition; the co-reactant by itself, from the clean face, goes on depositing its own metal", "525 to 650 °C": "the cycles deposit an excess of the co-reactant's metal, off the film's composition; a dose converts or removes nearly all of the main solid within reach, so the amounts may depend on that assumed depth; the co-reactant by itself, from the clean face, goes on depositing its own metal"}, "°C": [100, 150, 200, 250, 300, 350, 400], "Ru in a cycle": [0, 0, 0, 0, 0, 0.026, 0.35], "Al in a cycle": [0, 0, 0, 0, 0, -0.041, 240], "Ru from the precursor alone, with no sink for its carbon": [0, 0, 0, 0, 0, 0.025, 0.028], "Ru from the precursor alone, if its residues can form solids, and its carbon graphite, with no barrier": [0, 0, 0, 0, 0, 0.025, 0.028], "atoms from Al(N(CH3)2)3 alone, in one dose after a long exposure of the clean face": [0, 0.016, 0.049, 1.1, 32, 450, 4200], "still_changing_in_the_last_cycle": "350 °C", "C left in broken ligands by its first dose": [0, 0, 0, 0, 0, 0, 0], "at_375_°C_where_the_cycles_give_no_growth": {"left_on_each_nm2": {"Al*": 9.2, "Ru(CO)2*": 2.6, "Ru(CO)*": 1.5, "N*": 0.15}, "most_limiting_step": "Ru(CO)2* → Ru(CO)* + CO*, in the dose and purge of Al(N(CH3)2)3. Its barrier on the bare face is 1.98 eV. Made ten times faster both ways, it raises the growth a few cycles later from 0.1 to 0.26, the most of 47 tried that pile up no residue. Over the last 20 of 200 more cycles the mean growth is 0.27 with that haste, and 0.1 without."}}, "RPBE": {"outcomes": {"50 to 150 °C": "no growth of RuAl, with solid C favoured", "175 to 375 °C": "no growth of RuAl, with solid C favoured; the co-reactant by itself, from the clean face, goes on depositing its own metal", "400 °C": "no growth of RuAl, with solid Al2O3 favoured; the co-reactant by itself, from the clean face, goes on depositing its own metal", "425 °C": "no growth of RuAl, with solid C favoured; the co-reactant by itself, from the clean face, goes on depositing its own metal", "450 °C": "no growth of RuAl; the co-reactant by itself, from the clean face, goes on depositing its own metal", "475 to 500 °C": "growth, off the film's composition, with solid C favoured; the co-reactant by itself, from the clean face, goes on depositing its own metal", "525 °C": "the cycles deposit an excess of the co-reactant's metal, off the film's composition, with solid C favoured; the co-reactant by itself, from the clean face, goes on depositing its own metal", "550 °C": "the cycles deposit an excess of the co-reactant's metal, off the film's composition, with solid Al4C3 favoured; the co-reactant by itself, from the clean face, goes on depositing its own metal", "575 °C": "the cycles deposit an excess of the co-reactant's metal, off the film's composition; the co-reactant by itself, from the clean face, goes on depositing its own metal", "600 to 650 °C": "the cycles deposit an excess of the co-reactant's metal, off the film's composition; a dose converts or removes nearly all of the main solid within reach, so the amounts may depend on that assumed depth; the co-reactant by itself, from the clean face, goes on depositing its own metal"}, "°C": [100, 150, 200, 250, 300, 350, 400], "Ru in a cycle": [0, 0, 0, 0, 0, 0, 0], "Al in a cycle": [0, 0, 0, 0, 0, 0, -0.0052], "Ru from the precursor alone, with no sink for its carbon": [0, 0, 0, 0.0054, 0.02, 0.0057, 0], "Ru from the precursor alone, if its residues can form solids, and its carbon graphite, with no barrier": [0, 0, 0, 0.0054, 0.02, 0.0057, 0], "atoms from Al(N(CH3)2)3 alone, in one dose after a long exposure of the clean face": [0, 0.043, 0.2, 1.3, 11, 39, 39], "still_changing_in_the_last_cycle": "425 °C", "where_the_layer_swings_from_cycle_to_cycle_so_that_the_last_ones'_mean_is_given": "450 °C", "C left in broken ligands by its first dose": [0, 0, 0, 0, 0, 0, 0], "at_400_°C_where_the_cycles_give_no_growth": {"left_on_each_nm2": {"Al*": 6.4, "Ru(CO)2*": 3.1, "Ru(CO)*": 0.79}, "most_limiting_step": "Ru(CO)* → Ru* + CO*, in the dose and purge of H2. Its barrier on the bare face is 2.17 eV. Made ten times faster both ways, it raises the growth a few cycles later from 0.0021 to 0.018, the most of 12 tried that pile up no residue. Over the last 20 of 200 more cycles the mean growth is 0.0092 with that haste, and 0.004 without. It makes a bare adatom, which real growth may not need."}}, "rev-vdW-DF2, if every adsorbate crowds every other": {"50 to 225 °C": "no growth of RuAl, with solid C favoured", "250 to 325 °C": "no growth of RuAl, with solid C favoured; the co-reactant by itself, from the clean face, goes on depositing its own metal", "350 °C": "growth, off the film's composition, with solid C favoured; the co-reactant by itself, from the clean face, goes on depositing its own metal", "375 °C": "the cycles deposit an excess of the co-reactant's metal, off the film's composition, with solid C favoured; a dose converts or removes nearly all of the main solid within reach, so the amounts may depend on that assumed depth; the co-reactant by itself, from the clean face, goes on depositing its own metal", "400 to 425 °C": "the cycles deposit an excess of the co-reactant's metal, off the film's composition; a dose converts or removes nearly all of the main solid within reach, so the amounts may depend on that assumed depth; the co-reactant by itself, from the clean face, goes on depositing its own metal", "450 °C": "the cycles deposit an excess of the co-reactant's metal, off the film's composition, with solid C favoured; the co-reactant by itself, from the clean face, goes on depositing its own metal", "475 to 500 °C": "unlimited growth, off the film's composition; the co-reactant by itself, from the clean face, goes on depositing its own metal", "525 to 625 °C": "the cycles deposit an excess of the co-reactant's metal, off the film's composition; a dose converts or removes nearly all of the main solid within reach, so the amounts may depend on that assumed depth; the co-reactant by itself, from the clean face, goes on depositing its own metal", "650 °C": "unlimited growth, off the film's composition; a dose converts or removes nearly all of the main solid within reach, so the amounts may depend on that assumed depth; the co-reactant by itself, from the clean face, goes on depositing its own metal"}, "rev-vdW-DF2, if a metal atom can join or leave the film with one halogen, as at a kink": {"50 to 200 °C": "no growth of RuAl, with solid C favoured", "225 to 250 °C": "no growth of RuAl, with solid C favoured; the co-reactant by itself, from the clean face, goes on depositing its own metal", "275 to 350 °C": "no growth of RuAl, with solid Al2O3 favoured; the co-reactant by itself, from the clean face, goes on depositing its own metal", "375 °C": "the cycles deposit an excess of the co-reactant's metal, with solid Al2O3 favoured; the co-reactant by itself, from the clean face, goes on depositing its own metal", "400 to 450 °C": "the cycles deposit an excess of the co-reactant's metal, off the film's composition, with solid C favoured; the co-reactant by itself, from the clean face, goes on depositing its own metal", "475 to 500 °C": "the cycles deposit an excess of the co-reactant's metal, off the film's composition; the co-reactant by itself, from the clean face, goes on depositing its own metal", "525 to 650 °C": "the cycles deposit an excess of the co-reactant's metal, off the film's composition; a dose converts or removes nearly all of the main solid within reach, so the amounts may depend on that assumed depth; the co-reactant by itself, from the clean face, goes on depositing its own metal"}}, "one_simulated_cycle": {"about": "Cycle 44 of rev-vdW-DF2's simulation at 400 °C, on each nm². Only the largest amounts are given.", "doses": [{"dose": "[RuCl2(CO)3]2", "gases_given_off_less_taken_up": {"AlCl(g)": 0.53, "CO(g)": 0.4, "RuCl2(CO)3(g)": -0.26, "AlCl3(g)": 0.017, "[RuCl2(CO)3]2(g)": -0.014}, "left_after_its_purge": {"Al*": 8.5, "Ru(CO)2*": 2.8, "Ru(CO)*": 1.3}, "change_in_solids": {"Al(s)": -0.76, "RuAl6(s)": 0.036}}, {"dose": "Al(N(CH3)2)3", "gases_given_off_less_taken_up": {"CH3NCH2(g)": 130000, "AlH(N(CH3)2)2(g)": 130000, "[Al(N(CH3)2)3]2(g)": -52000, "Al(N(CH3)2)3(g)": -27000, "HN(CH3)2(g)": 1300, "AlH2(N(CH3)2)(g)": 450, "H2(g)": 62}, "left_after_its_purge": {"Al*": 8.6, "Ru(CO)2*": 2.7, "Ru(CO)*": 1.3}, "change_in_solids": {"Al(s)": 880, "RuAl6(s)": 0.062}}, {"dose": "H2", "gases_given_off_less_taken_up": {"CO(g)": 0.23, "H2(g)": -0.02, "NH3(g)": 0.013}, "left_after_its_purge": {"Al*": 8.6, "Ru(CO)2*": 2.6, "Ru(CO)*": 1.2}, "change_in_solids": {"Al(s)": -0.55, "RuAl6(s)": 0.061}}]}, "simulated_window_up_to_400_°C": {"rev-vdW-DF2": "none", "r²SCAN+rVV10": "none", "optB88-vdW": "none", "RPBE": "none", "agreement": "No functional has one.", "rev-vdW-DF2, if every adsorbate crowds every other": "none", "rev-vdW-DF2, if the steps whose tops weren't found have no barrier": "none", "rev-vdW-DF2, if a metal atom can join or leave the film with one halogen, as at a kink": "none"}}